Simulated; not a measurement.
{"formula": "MnSe2O5", "space_group": "C2/c", "property": "electronic permittivity and Born charges", "method": {"name": "HSE06 perturbation theory, with the ions held, on the structure from r²SCAN+U (U = 1.7 eV on Mn), in its magnetic order", "program": "dft", "known_error": "In our tests of HSE06 on 15 magnetic insulators, beside four in which it gave no value or didn't finish, the electronic permittivity was typically 6% from the measured one, and no crystal's mean error was much over 10%, except in two compounds of Eu, whose values were 20 and 51% too high."}, "notes": ["The indices and the reflectance, at normal incidence, hold well below the gap and above the vibrations, and the polarisability is by Clausius and Mossotti's relation. A single permittivity is a mean over directions, and the single index and the reflectance follow from the mean electronic permittivity. The principal indices are listed lowest first, and the birefringence is their spread.", "Tensors have x along a and y in the plane of a and b, and a Born tensor is that of the atom at its site's listed position, with a row for each direction of the field. An element's sites are numbered in the structure's order.", "The structure's stability wasn't tested in HSE06.", "The remaining notes are on the crystal's structure and ground state.", "In our tests on oxides of divalent Mn or Ni, the gap in r²SCAN with a U was mostly too narrow, by up to 1.8 eV.", "r²SCAN+U can choose the wrong magnetic order, or give one to a crystal that really has none."], "values": {"electronic_permittivity": 3.47, "refractive_index": 1.86, "principal_refractive_indices": [1.726, 1.875, 1.976], "birefringence": 0.25, "reflectance_below_the_gap": 0.091, "electronic_polarisability_Å3_per_formula_unit": 12.3, "electronic_permittivity_tensor": [[3.9, 0, -0.04], [0, 3.52, 0], [-0.04, 0, 2.98]], "born_charges_e": [{"site": "Mn", "mean": 2.67, "tensor": [[2.6, 0, 0.33], [0, 2.99, 0], [-0.03, 0, 2.43]]}, {"site": "Se", "mean": 2.92, "tensor": [[3.75, -0.6, 0.03], [0.1, 3.07, 0.29], [-0.05, 0.49, 1.94]]}, {"site": "O1", "mean": -2.04, "tensor": [[-3.95, 0, 1.6], [0, -1.13, 0], [0.46, 0, -1.03]]}, {"site": "O2", "mean": -1.75, "tensor": [[-1.85, -0.85, -1.01], [-0.81, -1.68, -0.62], [-0.32, -0.24, -1.72]]}, {"site": "O3", "mean": -1.49, "tensor": [[-1.22, 0.23, 0.01], [-0.2, -2.32, 0.58], [0.15, -0.16, -0.93]]}]}, "structure": {"cell": {"a": 8.039, "b": 10.951, "c": 5.881, "beta": 118.28}, "sites": [["Mn", "4e", 0, 0.0815, 0.25], ["Se", "8f", 0.1492, 0.3577, 0.1217], ["O", "4e", 0, 0.4203, 0.25], ["O", "8f", 0.154, 0.0663, 0.6712], ["O", "8f", 0.1901, 0.2146, 0.2282]], "relaxed_in": "r²SCAN+U (U = 1.7 eV on Mn)", "starting_structure": "a calculated one from the Materials Project"}, "ground_state": {"method": "r²SCAN+U", "program": "dft", "energy_above_hull_meV_per_atom": 0, "magnetic_order": "antiferromagnetic"}, "run_times": {"this_property": ["HSE06 single point (32 atoms, 12 k-points, spin-polarised): 51 s on 16 vCPUs (AMD EPYC).", "HSE06 DFPT permittivity and Born charges with their ground state (32 atoms, 12 k-points, spin-polarised): 25 min on 32 vCPUs (AMD EPYC).", "Together these used 14 vCPU-hours."]}}